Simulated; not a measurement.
{"formula": "Mg4IrIn", "space_group": "C2/c", "property": "plasma frequency and Fermi velocity", "method": {"name": "r²SCAN", "program": "The DFT code and BoltzTraP2 26.3.1", "known_error": "In our tests on 28 metals, its plasma frequencies missed the measured ones by 13% in the median and were mostly too high, most of all in the magnets Fe and FeSn, at 1.7 and 2.6 times the measured."}, "notes": ["BoltzTraP2 interpolated the bands from 9860 irreducible k-points. The sums over the Fermi surface are at 300 K, without spin–orbit coupling, averaged over magnetic domains. The plasma frequency is Drude's, unscreened. All electrons are taken to have one mean free path λ, which isn't calculated. Correlations that make electrons heavier are left out.", "These are the figures of the magnetic order that is given, and can change much with that order.", "The remaining notes are on the crystal's structure and ground state.", "r²SCAN can give a metal moments that are too large, or that the real one lacks, and can choose the wrong order."], "caution": "The crystal's structure or ground state is in some doubt; see the notes after the results.", "values": {"plasma_frequency_eV": 3.5, "rms_fermi_velocity_1e5_m_per_s": 5.4, "resistivity_times_mean_free_path_1e-16_ohm_m2": 23.4, "lowest_plasma_frequency_eV": 3.25, "highest_plasma_frequency_eV": 3.63, "resistivity_times_mean_free_path_along_best_axis_1e-16_ohm_m2": 21.5, "resistivity_times_mean_free_path_along_worst_axis_1e-16_ohm_m2": 27.1}, "structure": {"cell": {"a": 8.149, "b": 12.458, "c": 5.348, "beta": 109.53}, "sites": [["Mg", "8f", 0.1144, 0.1722, 0.0606], ["Mg", "8f", 0.2175, 0.4237, 0.354], ["Ir", "4e", 0, 0.0021, 0.25], ["In", "4e", 0, 0.6288, 0.25]], "relaxed_in": "r²SCAN", "starting_structure": "a calculated one from the Alexandria database"}, "ground_state": {"method": "r²SCAN", "program": "dft", "energy_above_hull_meV_per_atom": 70, "magnetic_order": "antiferromagnetic"}, "notes_on_the_results": {"notes": ["The plasma frequency is 3.63 eV along b, 3.61 at 4° from c and 3.25 at 4° from the normal to the bc plane, with a root mean square of 3.50. On their own k-mesh, these sums have 0.34 states per eV and atom at the Fermi level.", "The resistivity times λ is 21.5 × 10⁻¹⁶ Ω m² at 5° from c, 22.4 along b and 27.1 at 5° from the normal to the bc plane, with a harmonic mean of 23.4.", "The remaining notes are on the crystal's structure and ground state.", "Spin–orbit coupling takes the ground state's density of states at the Fermi level from 0.35 to 0.42 per eV per atom.", "The moments vanish in a run with spin–orbit coupling, so the magnetic order that is given may exist only without it."]}, "run_times": {"this_property": ["r²SCAN single point with band energies, 41 runs (24 atoms, 180 k-points, spin-polarised): from 76 s (bands at 82 k-points) to 8.4 min (bands at 518 k-points) on 16 vCPUs, summing to 3.1 h.", "BoltzTraP2, band interpolation and Boltzmann transport, 4 runs (24 atoms): from 3 s (20 bands, 82 irreducible k-points) to 18 s (22 bands, 1,730 irreducible k-points) on 4 vCPUs (AMD EPYC), summing to 32 s.", "BoltzTraP2, band interpolation and Boltzmann transport, 2 runs (24 atoms, 22 bands): 73 s (4,490 irreducible k-points) and 4.2 min (9,860 irreducible k-points) on 32 vCPUs (AMD EPYC).", "Together these used 53 vCPU-hours."]}}